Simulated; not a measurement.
{"formula": "AgTe3I", "space_group": "Pmna", "property": "electric field gradients and quadrupole couplings", "method": {"name": "r²SCAN+rVV10", "program": "dft", "known_error": "In our tests on 74 crystals, 83 quadrupole couplings of various elements lay typically 10% from the measured ones, and within 25% four times in five, though small ones can be far off."}, "notes": ["The gradients are for atoms at rest. Vzz is the tensor's principal value of largest size. A coupling is the size of eQVzz/h, for the isotope's tabulated quadrupole moment Q (Stone, IAEA, INDC(NDS)-0833, 2021). A site's number counts its element's sites in the structure's order.", "Spin–orbit coupling is left out, which can move the gradients at and beside Te and I. In our tests it moved some heavy elements' by next to nothing, and Bi's in Bi₂Se₃ by over half.", "The remaining notes are on the crystal's structure and ground state.", "r²SCAN+rVV10 puts Cu's and Ag's filled d levels too high, so such a compound's gap is typically 0.6 to 1.1 eV too narrow, and can close."], "values": {"sites": {"Ag": {"Vzz_1e21_V_per_m2": -3.5, "asymmetry": 0.35}, "Te1": {"Vzz_1e21_V_per_m2": -90.1, "asymmetry": 0.22}, "Te2": {"Vzz_1e21_V_per_m2": -67.3, "asymmetry": 0.28}, "I": {"Vzz_1e21_V_per_m2": 22.9, "asymmetry": 0.7, "Vzz_axis": "at 27° to its shortest bond (to Ag)", "isotope": "127I", "quadrupole_coupling_size_MHz": 381, "highest_NQR_line_MHz": 106}}}, "structure": {"cell": {"a": 16.315, "b": 4.724, "c": 8.851}, "sites": [["Ag", "4g", 0.25, 0.2977, 0.25], ["Te", "4h", 0, 0.3675, 0.2168], ["Te", "8i", 0.1257, 0.3563, 0.6378], ["I", "4e", 0.1746, 0, 0]], "relaxed_in": "r²SCAN+rVV10", "starting_structure": "a calculated one from the Materials Project"}, "ground_state": {"method": "r²SCAN+rVV10", "program": "dft", "energy_above_hull_meV_per_atom": 2, "magnetic_order": "none"}, "notes_on_the_results": {"notes": ["By Löwdin's projections, I's p orbital along the axis of Vzz holds 1.75 electrons, and the two across it 1.86 each on average. These counts move charge from anions to cations, so they compare only between sites with like neighbours, and to about 0.03 electron. In our tests an imbalance of under 0.2 electron followed the gradient poorly."]}, "run_times": {"this_property": ["r²SCAN+rVV10 single point with electric field gradients (20 atoms, 64 k-points): 12 s on 16 vCPUs (AMD EPYC).", "r²SCAN+rVV10 single point (20 atoms, 64 k-points): 33 s on 16 vCPUs (Intel Xeon).", "Together these used 12 vCPU-minutes."]}}